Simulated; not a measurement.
{"formula": "LaInAl3", "space_group": "Imma", "property": "electric field gradients and quadrupole couplings", "method": {"name": "r²SCAN", "program": "dft", "known_error": "In our tests on 74 crystals, 83 quadrupole couplings of various elements lay typically 10% from the measured ones, and within 25% four times in five, though small ones can be far off."}, "notes": ["The gradients are for atoms at rest. Vzz is the tensor's principal value of largest size. A coupling is the size of eQVzz/h, for the isotope's tabulated quadrupole moment Q (Stone, IAEA, INDC(NDS)-0833, 2021). A site's number counts its element's sites in the structure's order.", "Spin–orbit coupling is left out, which can move the gradients at and beside In. In our tests it moved some heavy elements' by next to nothing, and Bi's in Bi₂Se₃ by over half."], "caution": "Some of these results are doubtful; see the notes after them.", "structure": {"cell": {"a": 4.611, "b": 6.795, "c": 14.184}, "sites": [["La", "4e", 0, 0.25, 0.3789], ["In", "4a", 0, 0, 0], ["Al", "4e", 0, 0.25, 0.6209], ["Al", "8h", 0, 0.0543, 0.7989]], "relaxed_in": "r²SCAN", "starting_structure": "a calculated one, made by putting other elements into a structure from the Materials Project or the Crystallography Open Database and relaxing it with the learned potential PET-OMat"}, "values": {"sites": {"La": {"Vzz_1e21_V_per_m2": -0.76, "asymmetry": 0.8, "isotope": "139La", "quadrupole_coupling_size_MHz": 3.77, "highest_NQR_line_MHz": 0.754}, "In": {"Vzz_1e21_V_per_m2": -10.6, "asymmetry": 0.8, "isotope": "115In", "quadrupole_coupling_size_MHz": 198, "highest_NQR_line_MHz": 31.2}, "Al1": {"Vzz_1e21_V_per_m2": 0.94, "asymmetry": 0.38, "Vzz_axis": "along a", "isotope": "27Al", "quadrupole_coupling_size_MHz": 3.35, "highest_NQR_line_MHz": 0.977}, "Al2": {"Vzz_1e21_V_per_m2": -1.13, "asymmetry": 0.71, "Vzz_axis": "towards a neighbouring Al", "isotope": "27Al", "quadrupole_coupling_size_MHz": 4.01, "highest_NQR_line_MHz": 1.11}}}, "ground_state": {"method": "r²SCAN", "program": "dft", "energy_above_hull_meV_per_atom": 16, "magnetic_order": "none"}, "notes_on_the_results": {"notes": ["By Löwdin's projections, Al1's p orbital along the axis of Vzz holds 0.61 electrons, and the two across it 0.68 each on average; Al2's p orbital along the axis of Vzz holds 0.76 electrons, and the two across it 0.69 each on average. These counts move charge from anions to cations, so they compare only between sites with like neighbours, and to about 0.03 electron. In our tests an imbalance of under 0.2 electron followed the gradient poorly.", "At La and In, a coarser mesh of k-points may change the gradient by up to a quarter, or by 0.04 × 10²¹ V/m² where it is small.", "Where the asymmetry is near 1, Vzz's sign and axis say little."]}, "run_times": {"this_property": ["r²SCAN single point with electric field gradients, 2 runs (10 atoms): 10 s (960 k-points) and 15 s (1,728 k-points) on 16 vCPUs (AMD EPYC).", "r²SCAN single point (10 atoms, 432 k-points): 25 s on 4 vCPUs (AMD EPYC).", "Together these used 8.3 vCPU-minutes."]}}